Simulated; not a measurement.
{"series": "Responses to fields and strains: Fluorite oxides with 2 Co on cation sites and 2 anion vacancies, in a cell of 32 formula units, stress-free", "what_changes": "the host", "about": "These values are gathered from the members' own records, and the series may have further members that aren't given here. A pair of members is compared in the methods that have both. The methods disagree on it if two put it in opposite orders, each by more than any stated margin, and it's otherwise too close to tell if one is within that margin. Signs are counted likewise. A percentage is null where the mean size is within the margin. Agreement between methods doesn't show that they're right.", "quantities": [{"quantity": "the polar phase's mean static permittivity", "methods_and_checks": ["DFT, for one domain at 0 K, from structures that the learned potential PET-MAD proposed. Each functional has its own relaxations. Against measurements, the static permittivity of stress-free cells in r²SCAN+rVV10 had errors of −31 to +145% (8 values) in HfO2 and its alloys and −11 to +27% (6 values) in ZrO2 and its alloys."], "members": [{"member": "HfO2", "r²SCAN+rVV10": 20.7, "r²SCAN": 21.3, "PBEsol": 22.1, "HSE06": 20.5}, {"member": "Hf0.5Zr0.5O2", "note": "Its own record lists a doubt. In PBEsol the polar phase's gap is under 0.6 eV, where a functional's error in the gap can weigh heavily on the responses.", "r²SCAN+rVV10": 23.0, "r²SCAN": 23.6, "PBEsol": 24.2, "HSE06": 22.6}, {"member": "ZrO2", "r²SCAN+rVV10": 24.9, "r²SCAN": 25.6, "PBEsol": 26.3, "HSE06": 24.5}], "agreement": {"margin": 0.2, "all methods": {"on_each_member's_sign": {"agree": 3, "disagree": 0}, "on_each_pair's_order": {"agree": 3, "disagree": 0}}, "r²SCAN against r²SCAN+rVV10": {"on_each_member's_sign": {"agree": 3, "disagree": 0}, "on_each_pair's_order": {"agree": 3, "disagree": 0}, "mean_difference": 0.633, "mean_absolute_difference_as_percent_of_the_mean_size": 2.8, "mean_absolute_difference_in_changes_between_members_as_percent_of_their_mean_size": 2.4}, "PBEsol against r²SCAN+rVV10": {"on_each_member's_sign": {"agree": 3, "disagree": 0}, "on_each_pair's_order": {"agree": 3, "disagree": 0}, "mean_difference": 1.33, "mean_absolute_difference_as_percent_of_the_mean_size": 5.8, "mean_absolute_difference_in_changes_between_members_as_percent_of_their_mean_size": 4.8}, "HSE06 against r²SCAN+rVV10": {"on_each_member's_sign": {"agree": 3, "disagree": 0}, "on_each_pair's_order": {"agree": 3, "disagree": 0}, "mean_difference": -0.333, "mean_absolute_difference_as_percent_of_the_mean_size": 1.5, "mean_absolute_difference_in_changes_between_members_as_percent_of_their_mean_size": 4.8}}}, {"quantity": "the polar phase's e33, in C/m²", "methods_and_checks": ["DFT, for one domain at 0 K, from structures that the learned potential PET-MAD proposed. Each functional has its own relaxations. Signs are for an axis along the polarisation, as counted from the fluorite structure. This quantity wasn't checked against measurements in HfO2 or ZrO2."], "members": [{"member": "HfO2", "r²SCAN": -1.07, "PBEsol": -1.17, "HSE06": -1.08}, {"member": "Hf0.5Zr0.5O2", "note": "Its own record lists a doubt. In PBEsol the polar phase's gap is under 0.6 eV, where a functional's error in the gap can weigh heavily on the responses.", "r²SCAN": -0.79, "HSE06": -0.75}, {"member": "ZrO2", "r²SCAN": -1.14, "PBEsol": -1.3, "HSE06": -1.05}]}, {"quantity": "the polar phase's d33 with its plane clamped, in pm/V", "methods_and_checks": ["DFT, for one domain at 0 K, from structures that the learned potential PET-MAD proposed. Each functional has its own relaxations. Signs are for an axis along the polarisation, as counted from the fluorite structure. This quantity wasn't checked against measurements in HfO2 or ZrO2."], "members": [{"member": "HfO2", "r²SCAN": -2.73, "PBEsol": -3.17, "HSE06": -2.74}, {"member": "Hf0.5Zr0.5O2", "note": "Its own record lists a doubt. In PBEsol the polar phase's gap is under 0.6 eV, where a functional's error in the gap can weigh heavily on the responses.", "r²SCAN": -2.03, "PBEsol": -2.44, "HSE06": -1.88}, {"member": "ZrO2", "r²SCAN": -3.12, "PBEsol": -3.72, "HSE06": -2.77}]}, {"quantity": "the tetragonal phase's mean static permittivity", "methods_and_checks": ["DFT, for one domain at 0 K, from structures that the learned potential PET-MAD proposed. Each functional has its own relaxations. Against measurements, the static permittivity of stress-free cells in r²SCAN+rVV10 had errors of −31 to +145% (8 values) in HfO2 and its alloys and −11 to +27% (6 values) in ZrO2 and its alloys."], "members": [{"member": "HfO2", "note": "In every method the tetragonal cell has distorted with the cell's own period, and only 53 to 76% of the Hf and Zr that could have eight bonds keep them. That can halve its permittivity. In LDA the tetragonal phase's gap is under 0.6 eV, where a functional's error in the gap can weigh heavily on the responses.", "r²SCAN+rVV10": 31.9, "r²SCAN": 34.7, "PBEsol": 35.6, "LDA": 49.9, "HSE06": 32.2}, {"member": "Hf0.5Zr0.5O2", "note": "In r²SCAN and HSE06 the tetragonal cell has distorted with the cell's own period, and only 71 to 76% of the Hf and Zr that could have eight bonds keep them. That can halve its permittivity. In LDA the tetragonal phase's gap is under 0.6 eV, where a functional's error in the gap can weigh heavily on the responses.", "r²SCAN+rVV10": 39.3, "r²SCAN": 43.6, "PBEsol": 43.4, "LDA": 36.9, "HSE06": 41.8}, {"member": "ZrO2", "r²SCAN+rVV10": 40.3, "r²SCAN": 43.5, "PBEsol": 44.6, "LDA": 37.5, "HSE06": 41.7}], "agreement": {"margin": 0.4, "all methods": {"on_each_member's_sign": {"agree": 3, "disagree": 0}, "on_each_pair's_order": {"agree": 0, "disagree": 2, "too_close_to_tell": 1}}, "r²SCAN against r²SCAN+rVV10": {"on_each_member's_sign": {"agree": 3, "disagree": 0}, "on_each_pair's_order": {"agree": 2, "disagree": 0, "too_close_to_tell": 1}, "mean_difference": 3.43, "mean_absolute_difference_as_percent_of_the_mean_size": 9.2, "mean_absolute_difference_in_changes_between_members_as_percent_of_their_mean_size": 17.9}, "PBEsol against r²SCAN+rVV10": {"on_each_member's_sign": {"agree": 3, "disagree": 0}, "on_each_pair's_order": {"agree": 3, "disagree": 0}, "mean_difference": 4.03, "mean_absolute_difference_as_percent_of_the_mean_size": 10.9, "mean_absolute_difference_in_changes_between_members_as_percent_of_their_mean_size": 7.1}, "LDA against r²SCAN+rVV10": {"on_each_member's_sign": {"agree": 3, "disagree": 0}, "on_each_pair's_order": {"agree": 1, "disagree": 2}, "mean_difference": 4.27, "mean_absolute_difference_as_percent_of_the_mean_size": 20.8, "mean_absolute_difference_in_changes_between_members_as_percent_of_their_mean_size": 247.6}, "HSE06 against r²SCAN+rVV10": {"on_each_member's_sign": {"agree": 3, "disagree": 0}, "on_each_pair's_order": {"agree": 2, "disagree": 0, "too_close_to_tell": 1}, "mean_difference": 1.4, "mean_absolute_difference_as_percent_of_the_mean_size": 3.8, "mean_absolute_difference_in_changes_between_members_as_percent_of_their_mean_size": 26.2}}}, {"quantity": "the monoclinic phase's mean static permittivity", "methods_and_checks": ["DFT, for one domain at 0 K, from structures that the learned potential PET-MAD proposed. Each functional has its own relaxations. Against measurements, the static permittivity of stress-free cells in r²SCAN+rVV10 had errors of −31 to +145% (8 values) in HfO2 and its alloys and −11 to +27% (6 values) in ZrO2 and its alloys."], "members": [{"member": "HfO2", "note": "Its own record lists a doubt. In LDA the monoclinic phase's gap is under 0.6 eV, where a functional's error in the gap can weigh heavily on the responses.", "r²SCAN+rVV10": 16.8, "r²SCAN": 17.2, "PBEsol": 17.9, "LDA": 17.1, "HSE06": 16.5}, {"member": "Hf0.5Zr0.5O2", "note": "Its own record lists a doubt. In LDA the monoclinic phase's gap is under 0.6 eV, where a functional's error in the gap can weigh heavily on the responses.", "r²SCAN+rVV10": 17.9, "r²SCAN": 18.3, "PBEsol": 19.0, "LDA": 18.1, "HSE06": 17.6}, {"member": "ZrO2", "note": "Its own record lists a doubt. In LDA the monoclinic phase's gap is under 0.6 eV, where a functional's error in the gap can weigh heavily on the responses.", "r²SCAN+rVV10": 19.2, "r²SCAN": 19.6, "PBEsol": 20.2, "LDA": 19.1, "HSE06": 18.8}], "agreement": {"margin": 0.2, "all methods": {"on_each_member's_sign": {"agree": 3, "disagree": 0}, "on_each_pair's_order": {"agree": 3, "disagree": 0}}, "r²SCAN against r²SCAN+rVV10": {"on_each_member's_sign": {"agree": 3, "disagree": 0}, "on_each_pair's_order": {"agree": 3, "disagree": 0}, "mean_difference": 0.4, "mean_absolute_difference_as_percent_of_the_mean_size": 2.2, "mean_absolute_difference_in_changes_between_members_as_percent_of_their_mean_size": 0.0}, "PBEsol against r²SCAN+rVV10": {"on_each_member's_sign": {"agree": 3, "disagree": 0}, "on_each_pair's_order": {"agree": 3, "disagree": 0}, "mean_difference": 1.07, "mean_absolute_difference_as_percent_of_the_mean_size": 5.9, "mean_absolute_difference_in_changes_between_members_as_percent_of_their_mean_size": 4.2}, "LDA against r²SCAN+rVV10": {"on_each_member's_sign": {"agree": 3, "disagree": 0}, "on_each_pair's_order": {"agree": 3, "disagree": 0}, "mean_difference": 0.133, "mean_absolute_difference_as_percent_of_the_mean_size": 1.1, "mean_absolute_difference_in_changes_between_members_as_percent_of_their_mean_size": 16.7}, "HSE06 against r²SCAN+rVV10": {"on_each_member's_sign": {"agree": 3, "disagree": 0}, "on_each_pair's_order": {"agree": 3, "disagree": 0}, "mean_difference": -0.333, "mean_absolute_difference_as_percent_of_the_mean_size": 1.9, "mean_absolute_difference_in_changes_between_members_as_percent_of_their_mean_size": 4.2}}}]}